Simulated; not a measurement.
{"formula": "KCeSiS4", "space_group": "P2_1/m", "property": "surface energy and band edges", "of": {"face": "(0 1 0)", "termination": "half a plane of S, with KCeSiS2 at 1.65 Å beneath it as cut"}, "method": {"name": "r²SCAN+rVV10 on a slab", "program": "dft", "known_error": "Magnets with a gap are untested, and on ten faces of other crystals ionisation energies were on average 0.8 eV too low in r²SCAN and 0.4 eV off in HSE06, and up to 1.7 and 1.1 too low."}, "notes": ["The slab was started in the crystal's magnetic order, and no other was tried at the face.", "Its f electrons can settle in other orbitals than the crystal's, which isn't checked directly. In our tests that moved a metal's surface energy by about 0.1 J/m², and made an oxide's far too high.", "The band edges are the crystal's own, and leave out the face's states in the gap.", "The moments are sizes, for each element's outermost atoms, however deep those lie. Each is within a sphere whose radius is about 0.4 of its atom's shortest bond, so a change in that bond at the face changes the value by that alone.", "The cut leaves half of one plane on each side, and a face that ends in a whole plane can have very different values.", "The cut breaks 7.5 Ce–S (2.93 to 3.43 Å) and 7.5 K–S (3.29 to 3.41 Å) bonds per nm², for the two new faces together.", "The slab's atoms weren't shaken in DFT, so any distortion that orders the orbitals at the face may have been missed. In our tests with a U on six faces whose ions have a choice of orbitals, shaking lowered two surface energies, by 12 and 23%.", "The slab is bare and stoichiometric. A learned potential (PET-OMat) chose its cut and starting positions, from which r²SCAN+rVV10 relaxed it, with its middle held. A reconstruction may have been missed.", "The remaining notes are on the crystal's structure and ground state.", "r²SCAN leaves the 4f electron of trivalent Ce at the Fermi level, which can make an insulator a metal. A partly filled 4f shell has several states in r²SCAN, and a calculation can end in one that is up to 0.1 eV per atom above the lowest.", "r²SCAN+rVV10 can choose the wrong magnetic order, or give one to a crystal that really has none."], "caution": "Some of these results are doubtful; see the notes after them.", "structure": {"cell": {"a": 6.53, "b": 6.539, "c": 8.581, "beta": 107.59}, "sites": [["K", "2e", 0.2251, 0.25, 0.4336], ["Ce", "2e", 0.2651, 0.25, 0.9468], ["Si", "2e", 0.7112, 0.25, 0.8116], ["S", "2e", 0.8952, 0.25, 0.064], ["S", "2e", 0.9071, 0.25, 0.6575], ["S", "4f", 0.501, 0.0029, 0.2288]], "relaxed_in": "r²SCAN+rVV10", "starting_structure": "a measured one from the Crystallography Open Database", "slab": {"atoms": 42, "thickness_A": 19.6, "surface_cell": {"a": 6.53, "b": 8.58, "gamma": 72.4}}}, "values": {"surface_energy_J_per_m2": 0.41, "ionisation_energy_eV": 4.85, "electron_affinity_eV": 4.01, "gap_at_face_eV": 0.69, "filled_surface_states_above_valence_top_eV": 0.15, "tensile_surface_stress_averaged_over_directions_N_per_m": -0.1, "outer_atoms_move_out_from_slab_middle_A": {"S": -0.09}, "moment_within_spheres_of_topmost_atoms_μB": {"Ce": 1.0}, "their_moment_within_spheres_in_the_crystal_μB": {"Ce": 0.99}}, "ground_state": {"method": "r²SCAN+rVV10", "program": "dft", "energy_above_hull_meV_per_atom": 0, "magnetic_order": "ferromagnetic", "kind_of_order_is_decided_in_this_method": false}, "notes_on_the_results": {"notes": ["Those differ slightly, which adds to the error of any difference between the runs, and can by itself fail a check.", "A calculation of the band edges in HSE06 failed.", "The remaining notes are on the crystal's structure and ground state.", "The magnetic order is undecided, since the lowest states are too close to rank with confidence.", "Beside the open 4f shell of trivalent Ce, the gap in r²SCAN+rVV10 usually opens at the 4f levels, and one of this size was typically a third of HSE06's in our tests."]}, "run_times": {"this_property": ["The learned potential PET-OMat, first guess at the structure, which DFT may not use (14 atoms): 12 s on 4 vCPUs (AMD EPYC).", "The learned potential PET-OMat, screening and relaxations of candidate slabs, 3 runs (at most 96 atoms): from 83 s (1 face) to 4.9 min (13 faces) on 16 vCPUs (AMD EPYC), summing to 7.8 min.", "r²SCAN+rVV10 relaxation in a fixed cell, 2 runs (16 k-points, spin-polarised, cell with vacuum, 4 steps): 8.6 min (28 atoms) and 18 min (42 atoms) on 16 vCPUs (Intel Xeon).", "r²SCAN+rVV10 single point, 5 runs (spin-polarised): from 93 s (14 atoms, 5×5×5 k-mesh) to 67 min (42 atoms, 25 k-points, cell with vacuum) on 16 vCPUs, summing to 93 min.", "r²SCAN+rVV10 single point with band energies, 2 runs (spin-polarised): 45 s (14 atoms, 60 k-points, bands at 1 k-point) and 59 min (42 atoms, 25 k-points, bands at 16 k-points, cell with vacuum) on 16 vCPUs (Intel Xeon).", "r²SCAN+rVV10 single point with band energies (14 atoms, 24 k-points, bands at 1 k-point, spin-polarised): 81 s on 4 vCPUs (Intel Xeon).", "HSE06 single point with band energies (14 atoms, 24 k-points, bands at 4 k-points, spin-polarised): 6.6 min on 16 vCPUs (Intel Xeon).", "HSE06 single point, with its SCF unconverged, 6 runs (spin-polarised, cell with vacuum): from 1.7 min (28 atoms, 6 k-points) to 9.6 min (28 atoms, 9 k-points) on 16 vCPUs, summing to 31 min.", "r²SCAN+rVV10 relaxation in a fixed cell, 4 runs (12 k-points, spin-polarised, cell with vacuum): from 1.8 min (28 atoms, 5 steps) to 5.7 min (42 atoms, 6 steps) on 16 vCPUs (Intel Xeon), summing to 16 min.", "r²SCAN+rVV10 single point, 7 runs (spin-polarised): from 21 s (28 atoms, 6 k-points, cell with vacuum) to 3.9 min (56 atoms, 15 k-points, cell with vacuum) on 16 vCPUs, summing to 10 min.", "r²SCAN+rVV10 single point with band energies, 2 runs (spin-polarised, cell with vacuum): 99 s (56 atoms, 15 k-points, bands at 17 k-points) and 3.0 min (42 atoms, 20 k-points, bands at 20 k-points) on 16 vCPUs.", "Together these used 68 vCPU-hours.", "These runs were for 3 cuts of its faces together."]}}